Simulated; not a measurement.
{"material": "A free film of polar orthorhombic (Pca2₁) Hf0.5Zr0.5O2 with (101) faces, 8 layers of cations thick, at its crystal's own lattice, with 2 × (OH⁻ added on the polarisation's positive face and H⁺ added on its negative one) in the cell", "series": ["A free film of polar orthorhombic (Pca2₁) Hf0.5Zr0.5O2 with (101) faces, 8 layers of cations thick, at its crystal's own lattice. What changes is what cancels the polarisation's bound charge.", "A free film of polar orthorhombic (Pca2₁) Hf0.5Zr0.5O2 with (101) faces, 8 layers of cations thick, at its crystal's own lattice, with n × (OH⁻ added on the polarisation's positive face and H⁺ added on its negative one) in the cell. What changes is the number n.", "A free film of a compound in the phase polar orthorhombic (Pca2₁) with (101) faces, 8 layers of cations thick, at its crystal's own lattice, with 2 × (OH⁻ added on the polarisation's positive face and H⁺ added on its negative one) in the cell. What changes is the compound."], "method": "Plane-wave PAW DFT in VASP 6.6.1, with static nuclei and a 600 eV cutoff, on a neutral periodic film of Zr8Hf8O34H4 with 14 Å of vacuum and a dipole correction. It was cut from the crystal's r²SCAN+rVV10 structure (indexed on a cell of 5.248, 5.039 and 5.061 Å at 90.0°, 90.2° and 90.0°), with a face of 5.039 × 7.304 Å at 90.0°. Hf and Zr fill alternate planes, which cross the film. Energies are on a 2×1 k-mesh that is shifted off Γ. Levels are on a 2×2 one with Γ, which can miss a band's edge, and so are HSE06's energies, as differences from r²SCAN+rVV10's. One-shot HSE06 is HSE06's energy and levels on r²SCAN+rVV10's orbitals, without self-consistency. There is no vibrational energy, substrate or electrode. The learned potential PET-MAD, with an electrostatic term of ours, relaxed 882 arrangements of a face on 1 cut of the crystal, with the inside held, and then 45 whole films. It also relaxed 4 starts made from the forms that like films take at another thickness or strain, in a smaller cell or in a like compound, or from its own with Hf and Zr exchanged. With steps from PET-MAD, r²SCAN+rVV10 relaxed 4 structures, and this is the lowest that keeps the phase. The others ended +0.00, -0.67 and -0.67 eV from it. No larger cell was searched, and no other phase unless this film or a like one fell into it. Every atom was free, with no symmetry. The other functionals' values are single points on that structure and on its crystal's. By our own marks, a film keeps its phase if at most a twentieth of its middle layers' bonds break, as few are new, and as vectors they lie within 0.35 Å of the crystal's on average. A bond that moves by over 1.2 Å counts as broken.", "known_errors": ["We have no measured energy for this sort of ending.", "The crystals' ionisation energies in HSE06, one-shot or self-consistent, against 9 from photoemission on oxides and GaN: 7% off on average (our mark is 10%), and 3 are too large in size; the changes between them are 71% off (mark 50%), and 24 of 27 go the right way. This missed our marks.", "A search with twice the effort, from another seed, found a lower form, by over 0.02 J/m², in 3 of 34 films with an ending or moved ions that keep their phase. The largest gain was 0.09 J/m², or 8% of their mean surface energy.", "The records give the forms so found, but a film with no such start may have missed as much.", "With hydrogen on the faces, the levels depend on which of several nearly tied arrangements is lowest. In 33 of our first 94 watered films with several forms, those within 0.1 eV of each other differed by over 0.5 eV in the vacuum's step, and by up to 1.9 eV, or 30% of an ionisation energy.", "In PBEsol, Quantum ESPRESSO's energies for each area differ from VASP's by 1.1% on average, in 82 of our bare films.", "On average over the 306 of our bare Hf0.5Zr0.5O2 films that had both, one-shot HSE06 differs from self-consistent HSE06 by 0.2% in the energy for each area, +0.05 eV (+0.6%) in the ionisation energy and +0.13 eV (+2.4%) in the gap."], "doubts": ["Some of these results are doubtful; see the notes after them."], "thickness_at_the_crystal's_density_nm": 1.45, "r²SCAN+rVV10_phase": "Of the 81 bonds that its middle has as cut, it has broken 4, and it has made 3 new. As vectors they lie 0.33 Å from the crystal's. The coordination there is 6.8. So it keeps its phase. It is only metastable, as another film that was found lies 0.67 eV a cell (42 meV per cation) lower in r²SCAN+rVV10, at the same lattice. Of the 81 bonds that that one's middle has as cut, it has broken 5, and it has made 4 new. As vectors they lie 0.36 Å from the crystal's. The coordination there is 6.8. So it has left its phase, as it was cut. Of the compound's crystals that we calculated, each turned and strained to fit, the nearest to its middle is polar orthorhombic (Pca2₁), with the atoms a root-mean-square 0.38 Å off, and the next is monoclinic (P2₁/c), at 0.38 Å. That is no close fit.", "energies": {"about": "The film's energy over that of its crystal and the gases, for the area of its two faces, so it's their mean. The cell takes up 2 H2O, as free molecules at 0 K.", "excess_energy_J_per_m2": {"r²SCAN+rVV10": 1.321, "r²SCAN": 1.156, "PBEsol": 1.067, "LDA": 1.147, "one-shot HSE06": 1.142, "spread_as_percent_of_the_main_value": 19}, "the_compound's_usual_phase": "monoclinic (P2₁/c)", "the_film's_energy_over_that_phase's_crystal_and_the_gases_meV_per_cation": {"r²SCAN+rVV10": 417.9, "r²SCAN": 386.5, "PBEsol": 361.7, "LDA": 372.7, "one-shot HSE06": 394.1}, "its_own_crystal's_part_of_that_meV_per_cation": {"r²SCAN+rVV10": 38.7, "r²SCAN": 54.6, "PBEsol": 55.2, "LDA": 43.3, "one-shot HSE06": 66.1}, "energy_of_the_change_from_the_bare_film_eV": {"for": "each pair of charges", "r²SCAN+rVV10": -2.036, "r²SCAN": -1.827, "PBEsol": -1.756, "LDA": -2.087, "one-shot HSE06": -1.518, "methods_agree_on_the_sign": "yes"}}, "r²SCAN+rVV10_stress": {"about": "The film's stress beyond its crystal's, as the mean of its two faces. It's positive where a face would shrink, and x is along the cell's first axis.", "excess_stress_N_per_m": {"xx": 1.35, "yy": 3.99, "xy": -2.54}}, "r²SCAN+rVV10_polarisation": {"the_crystal's_bound_charge_by_formal_charges": "0.87 e on each face of the cell (38 μC/cm²), positive on the bottom", "opposite_charge_of_the_moved_ions_e": 2}, "levels_eV": {"the_top's_vacuum_over_the_bottom's": {"r²SCAN+rVV10": -0.56, "r²SCAN": -0.58, "PBEsol": -0.43, "LDA": -0.36}, "about_the_edges": "Against the vacuum beside each face. The film's own edges are its last filled and first empty levels, wherever in the film they lie. The crystal's edges are those of the bulk, placed by the mean potential at the middle layers' cations, so they leave out surface states and confinement.", "the_film's_own_edges": {"r²SCAN+rVV10": {"top": {"ionisation_energy": 5.25, "electron_affinity": 1.51}, "bottom": {"ionisation_energy": 5.81, "electron_affinity": 2.07}, "gap": 3.74}, "one-shot HSE06": {"top": {"ionisation_energy": 5.96, "electron_affinity": 1.21}, "bottom": {"ionisation_energy": 6.53, "electron_affinity": 1.78}, "gap": 4.75}}, "the_crystal's_edges": {"r²SCAN+rVV10": {"top": {"ionisation_energy": 5.3, "electron_affinity": 0.8}, "bottom": {"ionisation_energy": 5.86, "electron_affinity": 1.36}, "gap": 4.5}, "one-shot HSE06": {"top": {"ionisation_energy": 6.04, "electron_affinity": 0.32}, "bottom": {"ionisation_energy": 6.61, "electron_affinity": 0.89}, "gap": 5.72}}, "change_in_the_crystal's_ionisation_energy_from_the_bare_film_as_the_faces'_mean": {"r²SCAN+rVV10": -1.08, "one-shot HSE06": -1.08, "methods_agree_on_the_sign": "yes"}}, "r²SCAN+rVV10_structure": {"about": "Coordinations are Hoppe's effective ones, with their weighted bond lengths. An anion's charge is Bader's, with its hydrogens'. A face's anions are those down to 1.2 Å under its outer layer of cations.", "space_group_within_0.05_A": "P1", "its_cut_leaves_two_like_faces": false, "the_crystal": {"coordination": 6.8, "bond_A": 2.139, "bader_charge_e": 2.67, "anions": ["4 O on 3 cations at 2.11 Å, -1.33 e", "4 O on 4 cations at 2.18 Å, -1.34 e"]}, "layers_of_cations_from_the_top": {"coordination": [4.8, 6.1, 6.8, 6.6, 6.8, 7.0, 6.5, 5.0], "bond_A": [2.061, 2.119, 2.158, 2.141, 2.156, 2.169, 2.143, 2.042], "bader_charge_e": [2.6, 2.64, 2.66, 2.67, 2.67, 2.67, 2.66, 2.62]}, "spacings_between_them_A": [1.722, 1.907, 1.68, 1.881, 1.692, 1.935, 1.601], "their_changes_from_the_crystal's_percent": [-5.3, 4.9, -7.6, 3.4, -6.9, 6.4, -11.9], "each_face's_anions_and_any_foreign_ones_inside": {"top": ["1 O on 2 cations at 2.05 Å, -1.30 e", "2 O on 3 cations at 2.13 Å, -1.31 e", "2 OH on 2 cations at 2.24 Å, -0.72 e"], "bottom": ["3 O on 3 cations at 2.14 Å, -1.33 e", "1 OH on 1 cation at 1.96 Å, -0.67 e", "1 OH on 2 cations at 2.22 Å, -0.70 e"]}, "cell_A": [[5.039, 0.0, 0.0], [0.0, 7.304, 0.0], [0.0, 0.0, 30.6]], "fractional_positions": {"H": "0.1530 0.9604 0.7719; 0.4181 0.4693 0.7630; 0.7936 0.1953 0.2928; 0.2534 0.5424 0.2281", "O": "0.9601 0.9563 0.7714; 0.6088 0.4455 0.7580; 0.5199 0.9732 0.7388; 0.1135 0.5676 0.7382; 0.1214 0.2105 0.7130; 0.5013 0.6985 0.6844; 0.9621 0.8440 0.6810; 0.5851 0.2353 0.6802; 0.9393 0.4787 0.6519; 0.1312 0.1313 0.6280; 0.5743 0.9688 0.6237; 0.4722 0.4854 0.6198; 0.1127 0.7529 0.5963; 0.9106 0.4191 0.5661; 0.4609 0.2446 0.5620; 0.5714 0.7479 0.5601; 0.9109 0.0624 0.5526; 0.1074 0.6780 0.5076; 0.4412 0.0070 0.5040; 0.5477 0.5012 0.5011; 0.1007 0.3060 0.4845; 0.8893 0.9956 0.4659; 0.5480 0.2748 0.4417; 0.4460 0.7804 0.4411; 0.8880 0.6097 0.4325; 0.0919 0.2502 0.3965; 0.4333 0.5309 0.3842; 0.5449 0.0357 0.3837; 0.0490 0.8994 0.3830; 0.8787 0.5517 0.3440; 0.4360 0.2856 0.3227; 0.4239 0.7964 0.3225; 0.9089 0.1591 0.3162; 0.1854 0.5371 0.2571", "Hf": "0.7650 0.1915 0.7375; 0.2794 0.4502 0.6809; 0.7528 0.7057 0.6215; 0.2832 0.9836 0.5673; 0.7352 0.2324 0.5052; 0.2566 0.5115 0.4478; 0.6985 0.7622 0.3852; 0.2500 0.0389 0.3384", "Zr": "0.7997 0.7275 0.7329; 0.3155 0.9831 0.6770; 0.7689 0.2460 0.6118; 0.2831 0.5174 0.5562; 0.7311 0.7672 0.4953; 0.2502 0.0524 0.4421; 0.7134 0.3068 0.3783; 0.2469 0.5374 0.3205"}}, "notes_on_the_results": {"doubts": ["By formal charges, the crystal's polarisation and any moved ions leave over 11 μC/cm² on each face. So its energy and stress include those of the field and the changed polarisation throughout it, and aren't its faces' own.", "Any faces with which it leaves its phase are passed over, so its faces needn't be those that it has at other thicknesses.", "The bare film that its change counts from is only metastable, 0.21 J/m² over one that has left the phase, in r²SCAN+rVV10.", "It seems to have split into two opposed polar domains, so no shift is given.", "No barrier towards the lower film was calculated, so this one may only rest on a shoulder on the way there."]}, "run_times": ["a crystal's r²SCAN+rVV10 relaxation in VASP, with steps from PET-MAD, 5 runs (12 to 24 atoms): 246 to 776 s each on 16 vCPUs (AMD EPYC, Intel Xeon).", "a search of the faces with the learned potential PET-MAD, 5 runs (48 to 54 atoms): 270 to 586 s each on 16 vCPUs (AMD EPYC, Intel Xeon).", "a film's r²SCAN+rVV10 relaxation in VASP, with steps from PET-MAD, 9 runs (48 to 54 atoms): 386 to 1,583 s each on 16 vCPUs (AMD EPYC, Intel Xeon).", "relaxations with the learned potential PET-MAD, 6 runs (48 to 54 atoms): 37 to 87 s each on 8 vCPUs (AMD EPYC, Intel Xeon).", "a film's single points in VASP, in r²SCAN+rVV10, r²SCAN, PBEsol and the LDA, with Bader's charges by critic2, 2 runs (48 to 54 atoms): 714 to 1,227 s each on 16 vCPUs (AMD EPYC).", "a film's one-shot HSE06 single point in VASP, after one in r²SCAN+rVV10, 2 runs (48 to 54 atoms): 612 to 737 s each on 16 vCPUs (AMD EPYC, Intel Xeon).", "a crystal's single points in VASP, in r²SCAN+rVV10, r²SCAN, PBEsol and the LDA, with Bader's charges by critic2 (12 atoms): 143 s on 8 vCPUs (Intel Xeon).", "a crystal's one-shot HSE06 single point in VASP, after one in r²SCAN+rVV10, 3 runs (12 atoms): 174 to 288 s each on 8 vCPUs (AMD EPYC).", "a crystal's single points in VASP, in r²SCAN+rVV10, r²SCAN, PBEsol and the LDA, with Bader's charges by critic2, 2 runs (12 atoms): 169 to 322 s each on 16 vCPUs (AMD EPYC).", "a film's HSE06 single point in VASP, after one in r²SCAN+rVV10 (48 atoms): 5,408 s on 32 vCPUs (Intel Xeon).", "a crystal's HSE06 single point in VASP, after one in r²SCAN+rVV10 (12 atoms): 976 s on 32 vCPUs (AMD EPYC).", "a molecule's r²SCAN+rVV10 relaxation in VASP, and its single points in the other functionals (3 atoms): 457 s on 16 vCPUs (AMD EPYC)."]}